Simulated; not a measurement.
{"step": "C• + H₂ → C–H + H", "site": "a dangling bond on C, backed by three Si (a C adatom on the hollow site)", "place": "0.5 Å into the amorphous SiO₂ from interface 1, the Si face, (0001), of 4H-SiC under SiO₂", "stack": "SiO₂ on the polar faces of 4H-SiC (model 3)", "series": ["the step X• + H₂ → X–H + H (X is the site's own atom), at the dangling bonds in a stack of SiO₂ on the polar faces of 4H-SiC (model 3)"], "model": "The clean cell has 280 atoms and is 11.1 × 11.1 Å in the plane. It repeats 15 Å of 4H-SiC and 12 Å of amorphous SiO₂, with no vacuum. In the plane the 4H-SiC has r²SCAN's lattice constant (a = 3.078 Å). The film is one small, fully bonded network of about 2.2 g/cm³, which stands in for the glass. Interface 1 has 11 Si–O bonds to the film, with one C adatom on a hollow between three Si (the H3 site). Interface 2 has six C–Si and three C–O bonds to the film. The cell is one of 48 networks that were annealed by switching bonds under a model of springs, with eight H atoms on chosen sorts of site. The learned potential PET-MAD relaxed the lowest, and r²SCAN chose among eight for a low energy, a clean gap, a small field in the channel and a usual density. The cell was aged until 47 anneals and pushes with PET-MAD proposed nothing that r²SCAN put 0.01 eV lower. r²SCAN then relaxed its atoms and its period. A real interface has many local structures, and this is only one.", "method": "Plane-wave PAW DFT in our DFT code, with waves that fade out about a cutoff of 510 eV and end at 561, the one k-point (¼, ¼, ¼) and 0.01 eV of Gaussian smearing. A model of springs sketched routes for this step, with its possible partners and the sides from which they meet. A learned potential followed those, and proposed 3 routes. The meta-GGA r²SCAN took a single point at each one's top, and relaxed the ends of the lowest 2, with all atoms free in a fixed lattice. It ran a climbing-image nudged elastic band of five inner images on 1 of them. The screened hybrid HSE06 then relaxed that route's ends and band again. The values in the double range-separated hybrid HISS and the long-range corrected hybrid LC-ωPBE are single points on HSE06's structures. The values in r²SCAN+rVV10 and the GGA RPBE are single points on r²SCAN's structures. The periodic images of each stage's fitted dipole are removed by this study's own model of layered dielectrics. Every functional's start, top and end were solved with a search for lower electronic states. This is one step at one site of one model, and another mechanism can be lower. The energies have no vibrations, tunnelling or temperature.", "known_errors": "Against 10 measured activation energies of H₂'s reaction with dangling bonds and of the H's loss, with zero-point terms, HSE06 was 0.35 eV off on average (16% of their size). That missed our marks, but beat predicting no change between like cases. The others' mean misses were: HISS 0.36 eV (17%), r²SCAN 0.39 eV (18%). At the Si and Ge of a channel, its barriers counted from H₂ in the gas were on average 0.33 eV too low (21%), and its energies to free an H atom 0.48 eV too high (18%). Some of the measured barriers count from H₂ dissolved in the oxide, which could move that first error by 0.1 eV (6%) either way. Those are all in Si, SiGe, SiC or SiO₂, and no other material's, passivant's or step's energy was checked. In 162 cases drawn at random, a wider search from another seed found a top over 0.1 eV lower in r²SCAN for 11, by up to 1.05 eV (65% of its barrier). In 124 cases, VASP's r²SCAN barrier on the same structures differed by 0.01 eV on average (0.9%). A site alone was relaxed once from the clean stack's structure, with no search for lower forms. ", "notes": ["In r²SCAN another route's start, with the reactants placed otherwise, lies 0.31 eV under this one's, so the barrier from there is that much higher.", "In r²SCAN another route's end, with the products placed otherwise, lies 2.28 eV under this one's, so the barrier from there is that much higher.", "In RPBE the top's final energy lies 0.01 eV under an end's, which stands for it."], "conventions": "The reaction energy is the end's less the start's. Each is this route's own local minimum, with the reactants or the products side by side, and their lowest form can lie well under it. Atoms keep their numbers in the clean stack, but for added ones and the site's own H, which follow those, and z runs across the layers. Each near atom is given in one periodic image, so a bond may cross the cell's edge. An IAO charge is an atom's charge in our DFT code's intrinsic atomic orbitals.", "bonds_in_HSE06": {"broken": ["H281–H282"], "formed": ["C181–H281"]}, "barrier_eV": {"HSE06": 0.08, "HISS": 0.19, "LC-ωPBE": 0.19, "r²SCAN": 0.08, "r²SCAN+rVV10": 0.08, "RPBE": 0.0}, "reverse_barrier_eV": {"HSE06": 0.44, "HISS": 0.53, "LC-ωPBE": 0.61, "r²SCAN": 0.38, "r²SCAN+rVV10": 0.39, "RPBE": 0.27}, "reaction_energy_eV": {"HSE06": -0.36, "HISS": -0.35, "LC-ωPBE": -0.42, "r²SCAN": -0.29, "r²SCAN+rVV10": -0.31, "RPBE": -0.27}, "eV over the neutral dangling bond alone and H₂ in the gas": {"start": {"HSE06": 0.41, "HISS": 0.36, "LC-ωPBE": 0.42, "r²SCAN": 0.36, "r²SCAN+rVV10": 0.26, "RPBE": 0.74}, "top": {"HSE06": 0.5, "HISS": 0.54, "LC-ωPBE": 0.62, "r²SCAN": 0.44, "r²SCAN+rVV10": 0.34, "RPBE": 0.74}, "end": {"HSE06": 0.06, "HISS": 0.01, "LC-ωPBE": 0.0, "r²SCAN": 0.07, "r²SCAN+rVV10": -0.05, "RPBE": 0.47}}, "eV over the neutral passivated site alone and a free H atom": {"start": {"HSE06": 0.6, "HISS": 0.58, "LC-ωPBE": 0.68, "r²SCAN": 0.36, "r²SCAN+rVV10": 0.3, "RPBE": 0.68}, "top": {"HSE06": 0.69, "HISS": 0.77, "LC-ωPBE": 0.87, "r²SCAN": 0.44, "r²SCAN+rVV10": 0.38, "RPBE": 0.68}, "end": {"HSE06": 0.25, "HISS": 0.24, "LC-ωPBE": 0.26, "r²SCAN": 0.07, "r²SCAN+rVV10": -0.01, "RPBE": 0.41}}, "reaction_energy_between_the_separated_parts_eV": {"HSE06": -0.19, "HISS": -0.23, "LC-ωPBE": -0.26, "r²SCAN": 0.0, "r²SCAN+rVV10": -0.04, "RPBE": 0.06}, "agreement_of_the_functionals": {"spread_of_the_barrier": "0.19 eV, where HSE06's barrier is 0.08 eV", "all_give_the_reaction_energy_one_sign": true}, "paths": {"HSE06": {"distance_along_it_angstrom": [0.0, 0.75, 1.33, 2.14, 2.6, 3.21, 3.76], "uncorrected_energy_eV": [0.0, 0.02, 0.03, 0.08, -0.16, -0.32, -0.36], "lengths_angstrom": {"C181–H281": [2.82, 2.3, 1.92, 1.43, 1.1, 1.08, 1.08], "H281–H282": [0.74, 0.74, 0.75, 0.84, 1.41, 1.83, 2.02]}}, "r²SCAN": {"distance_along_it_angstrom": [0.0, 0.79, 1.43, 2.15, 2.62, 3.15, 3.72], "uncorrected_energy_eV": [0.0, 0.02, 0.03, 0.08, -0.13, -0.25, -0.29], "lengths_angstrom": {"C181–H281": [2.83, 2.27, 1.86, 1.4, 1.1, 1.09, 1.09], "H281–H282": [0.74, 0.74, 0.75, 0.86, 1.43, 1.8, 2.02]}}}, "hydrogen's_vibrations_in_r²SCAN": {"moving_atoms_with_all_others_held": ["H281", "H282"], "harmonic_modes_per_cm": {"start": [248, 346, 460, 614, 690, 4359], "top": ["517i", 337, 502, 815, 901, 2208], "end": [276, 401, 587, 786, 816, 3034], "H₂ in the gas": [4437]}, "zero_point_energy_to_add_eV": {"barrier": {"H": -0.121, "D": -0.086}, "top_over_H₂_in_the_gas": {"H": 0.02, "D": 0.01}, "reverse_barrier": {"H": -0.07, "D": -0.05}, "reaction_energy": {"H": -0.051, "D": -0.036}}}, "rates": {"about": "Estimates as (kT/h) exp(−barrier/kT), with any zero-point term above, and with no entropy or tunnelling. They are for atoms that already lie as at that end, so the supply of a reactant isn't in them. A barrier under 0.15 eV has none, nor has a path with no top between its ends, or an end that is held or that lies over a dip. The isotope ratio is from the harmonic partition functions of the modes above. An error of 0.1 eV is a factor of 18 at 125 °C, and of 6 at 400 °C.", "reverse at 125 °C": {"log10_per_second": {"HSE06": 8.2, "HISS": 7.1, "LC-ωPBE": 6.1, "r²SCAN": 9.0, "r²SCAN+rVV10": 8.9, "RPBE": 10.4}, "spread_in_decades": 4.3, "rate_over_that_with_D_for_every_moving_H": 2.2}, "reverse at 400 °C": {"log10_per_second": {"HSE06": 10.4, "HISS": 9.7, "LC-ωPBE": 9.1, "r²SCAN": 10.8, "r²SCAN+rVV10": 10.8, "RPBE": 11.6}, "spread_in_decades": 2.5, "rate_over_that_with_D_for_every_moving_H": 1.8}}, "electrons_in_HSE06": {"gap of 4H-SiC, eV": 3.13, "start": {"iao_charges": {"H281": 0.0, "H282": 0.03, "C181": -0.68}, "hirshfeld_spins": {"C181": 0.68}, "localised orbitals over the valence edge of 4H-SiC": [{"eV": -0.13, "spin": "up", "filling": 1.0, "largest_shares": {"C181": 0.44, "C158": 0.08}}, {"eV": 2.58, "spin": "down", "filling": 0.0, "largest_shares": {"C181": 0.43}}]}, "top": {"iao_charges": {"H281": 0.07, "H282": 0.0, "C181": -0.73}, "hirshfeld_spins": {"C181": 0.45, "H282": 0.22, "H281": 0.07}, "localised orbitals over the valence edge of 4H-SiC": [{"eV": 0.51, "spin": "up", "filling": 1.0, "largest_shares": {"C181": 0.34, "H282": 0.22, "H281": 0.09}}, {"eV": 2.9, "spin": "down", "filling": 0.0, "largest_shares": {"C181": 0.27, "H282": 0.17, "H281": 0.07, "Si175": 0.05}}]}, "end": {"iao_charges": {"H281": 0.2, "H282": 0.03, "C181": -0.82}, "hirshfeld_spins": {"H282": 0.65}, "localised orbitals over the valence edge of 4H-SiC": [{"eV": 3.48, "spin": "down", "filling": 0.0, "largest_shares": {"H282": 0.22, "Si170": 0.09, "Si176": 0.06, "Si175": 0.06}}]}}, "ends_in_HSE06": {"start": [{"atom": "H281", "bonds_angstrom": {"H282": 0.745}}, {"atom": "H282", "bonds_angstrom": {"H281": 0.745}}, {"atom": "C181", "bonds_angstrom": {"Si170": 1.954, "Si175": 1.966, "Si176": 1.972}, "bond_angles_degrees": [88.5, 89.0, 89.6]}], "end": [{"atom": "H281", "bonds_angstrom": {"C181": 1.084}}, {"atom": "H282", "bonds_angstrom": {}}, {"atom": "C181", "bonds_angstrom": {"H281": 1.084, "Si170": 1.981, "Si175": 1.993, "Si176": 1.994}, "bond_angles_degrees": [85.8, 86.1, 86.5, 126.3, 127.9, 129.7]}]}, "near_atoms_in_HSE06_angstrom": {"start": {"H282": [0.5, -0.27, -0.3], "H281": [1.03, -0.75, -0.07], "C181": [-0.79, -0.14, -2.14], "O275": [-0.93, -0.75, 1.89], "O273": [1.42, 1.67, 0.9], "O277": [-0.05, -2.75, 0.36], "O257": [-2.44, 0.94, 0.64], "Si191": [2.59, 1.04, -0.03], "Si195": [-0.36, -2.25, 1.84], "O271": [2.32, 0.99, -1.63], "O248": [3.26, -0.38, 0.38], "Si175": [0.36, -1.22, -3.31], "Si176": [-0.39, 1.42, -3.29], "O250": [1.04, -2.31, 2.64], "Si170": [-2.31, -0.58, -3.29], "O278": [-1.48, -3.33, -1.76], "O254": [-3.1, 2.05, -1.68], "C160": [0.98, 0.39, -4.01], "O261": [3.26, -1.96, -1.68], "Si194": [4.21, -1.19, -0.63], "C157": [-1.22, -1.88, -4.06], "C158": [-2.08, 1.12, -4.03]}, "top, those over 0.1 Å from the start": {"H282": [0.0, 0.0, 0.0], "H281": [-0.35, -0.08, -0.76], "O248": [3.16, -0.43, 0.36]}, "end, those over 0.1 Å from the start": {"H282": [0.99, -0.62, -0.23], "H281": [-0.83, -0.12, -0.97]}}, "run_times": ["r²SCAN relaxation in our DFT code (280 atoms): 40 s on 16 vCPUs (AMD EPYC).", "r²SCAN single point with a search for lower states in our DFT code, 5 runs (279 to 281 atoms): 90 to 548 s each on 16 vCPUs (AMD EPYC, Intel Xeon).", "sketches of the reaction's routes from a model of springs: 5 s on 2 vCPUs (Intel Xeon).", "searches for saddles and their ends with a learned potential, and not DFT (281 atoms): 71 s on one shared H100.", "r²SCAN single point in our DFT code, 3 runs (281 atoms): 90 to 189 s each on 16 vCPUs (Intel Xeon).", "r²SCAN relaxation of a reaction's end in our DFT code, 5 runs (279 to 281 atoms): 115 to 335 s each on 16 vCPUs (AMD EPYC, Intel Xeon).", "r²SCAN elastic band in our DFT code (281 atoms): 3,006 s on 16 vCPUs (AMD EPYC).", "HSE06 relaxation in our DFT code (280 atoms): 263 s on 16 vCPUs (AMD EPYC).", "HSE06 single point with a search for lower states in our DFT code (280 atoms): 31 s on one H200.", "HSE06 relaxation of a reaction's end in our DFT code, 2 runs (281 atoms): 937 to 1,239 s each on 16 vCPUs (Intel Xeon).", "HSE06 elastic band in our DFT code (281 atoms): 4,725 s on 32 vCPUs (AMD EPYC).", "HSE06 single point with a search for lower states in our DFT code, 4 runs (279 to 281 atoms): 30 to 36 s each on one H100.", "HSE06 relaxation of a reaction's end in our DFT code (279 atoms): 20 s on one H100.", "HISS single point with a search for lower states in our DFT code, 4 runs (279 to 281 atoms): 44 to 55 s each on one H100.", "HISS single point with a search for lower states in our DFT code (280 atoms): 70 s on one H200.", "RPBE single point with a search for lower states in our DFT code, 5 runs (279 to 281 atoms): 58 to 260 s each on 16 vCPUs (AMD EPYC, Intel Xeon).", "r²SCAN+rVV10 single point with a search for lower states in our DFT code, 5 runs (279 to 281 atoms): 143 to 408 s each on 16 vCPUs (AMD EPYC, Intel Xeon).", "LC-ωPBE single point with a search for lower states in our DFT code, 4 runs (279 to 281 atoms): 69 to 79 s each on one H100.", "LC-ωPBE single point with a search for lower states in our DFT code (280 atoms): 58 s on one H200.", "r²SCAN displacements of hydrogen in our DFT code, 3 runs (281 atoms): 761 to 2,975 s each on 16 vCPUs (Intel Xeon)."]}